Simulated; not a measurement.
{"formula": "MnScIrO6", "space_group": "P-31c", "property": "magnetic moments under pressure", "method": {"name": "r²SCAN+U (U = 1.7 eV on Mn), from cells of slightly less and more volume with the shape and atoms relaxed, at 0 K", "program": "dft", "known_error": "In our tests of r²SCAN on three strongly magnetic metals, the net moment's fall with pressure was within 12% of the measured one in two of them, but three times too small in YFe₂, and in 29 crystals whose d ln m/d ln V was 1 or more, another meta-GGA found no magnetic order in half, and typically differed by a factor of two in the rest."}, "notes": ["The values leave out spin–orbit coupling.", "The remaining notes are on the crystal's structure and ground state.", "The magnetic orders were compared without spin–orbit coupling, which is strong on Ir, and can change which is lowest.", "r²SCAN+U can choose the wrong magnetic order, or give one to a crystal that really has none."], "caution": "Some of these results are doubtful; see the notes after them.", "values": {"log_moment_slope_with_log_volume": 2.1, "hydrostatic_bulk_modulus_GPa": 160}, "structure": {"cell": {"a": 5.023, "c": 8.584}, "sites": [["Mn", "2b", 0, 0, 0], ["Sc", "2c", "1/3", "2/3", 0.25], ["Ir", "2d", "2/3", "1/3", 0.25], ["O", "12i", 0.0177, 0.3372, 0.6223]], "relaxed_in": "r²SCAN+U (U = 1.7 eV on Mn)", "starting_structure": "a calculated one from the Alexandria database"}, "ground_state": {"method": "r²SCAN+U", "program": "dft", "energy_above_hull_meV_per_atom": 159, "magnetic_order": "ferrimagnetic"}, "notes_on_the_results": {"notes": ["With 2% less and more volume (steps of 0.02 in ln V), and the shape and atoms relaxed, in the same magnetic order, the pressure changes by +3.51 and −2.88 GPa, which is a bulk modulus of 160 GPa. Each 1% of volume changes a by 0.30% and c by 0.41%.", "The integral of the spin density's size, which is 0.65 μB per atom, changes by −3.93% when squeezed and by +4.45% when stretched, so d ln m/d ln V is 2.10. The net moment changes by 0.000 and +0.001 μB per formula unit.", "Its elastic constants give a hydrostatic bulk modulus of 147 GPa instead, so the modulus and any slopes are rough.", "The remaining notes are on the crystal's structure and ground state.", "The crystal comes out as a metal with its U, which suits insulators: a U favours moments, and an order of charges or orbitals that would open a gap can be missed."]}, "run_times": {"this_property": ["r²SCAN+U relaxation in a fixed cell, 5 runs (18 atoms, 600 k-points, spin-polarised): from 33 s (3 steps) to 1.7 min (4 steps) on 16 vCPUs, summing to 4.1 min."]}}